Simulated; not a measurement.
{"formula": "MgRu2Zn", "space_group": "P4mm", "property": "Bader charges", "method": {"name": "r²SCAN, with Bader's analysis of the density", "program": "our DFT code", "known_error": "In our tests on over 100 crystals, our DFT code's and VASP's mean charges of an element differed by 0.01 e in the median, and by about 0.3 e at most, in perchlorates, where our DFT code's match a calculation with all the electrons."}, "notes": ["Sites are numbered by element in the order of the structure's list, and are given only where an element's atoms differ by 0.05 e or more.", "A Bader charge is not an oxidation state: in a salt it's usually smaller, and in an alloy it also counts how the atoms share the space.", "Our own script averages the atoms' charges, and gives any maximum of the density on a bond between two like atoms of a non-metal or metalloid to those atoms.", "Electrons between the atoms, as in an electride, count as an atom's unless the density has a maximum there."], "structure": {"cell": {"a": 2.93, "c": 6.751}, "sites": [["Mg", "1a", 0, 0, 0], ["Ru", "1a", 0, 0, 0.4898], ["Ru", "1b", 0.5, 0.5, 0.2609], ["Zn", "1b", 0.5, 0.5, 0.7237]], "relaxed_in": "r²SCAN", "starting_structure": "a calculated one from the Alexandria database"}, "values": {"mean_charges_e": {"Mg": 1.56, "Ru": -0.63, "Zn": -0.3}, "charges_of_unlike_sites_e": {"Ru1": -0.24, "Ru2": -1.02}, "mean_basin_volumes_Å3": {"Mg": 5.5, "Ru": 18.1, "Zn": 16.2}}, "ground_state": {"method": "r²SCAN", "program": "our DFT code", "energy_above_hull_meV_per_atom": 89, "magnetic_order": "none"}, "run_times": {"this_property": ["Our DFT code, r²SCAN single point with Bader charges (4 atoms, 3,584 k-points): 56 s on 4 vCPUs (Intel Xeon)."]}}